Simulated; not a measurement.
{"material": "amorphous SiO₂/largely crystalline HfO₂ with an oxide layer of 50% Eu and 50% Nb", "family": "dipole layers between amorphous silica and largely crystalline hafnia", "design": {"dopant": "Eu", "codopant": "Nb", "share": 50}, "added_cations_1e14_per_cm2": {"Eu": 3.63, "Nb": 3.63}, "method": "Learned potentials made this structure. NEP89 quenched the two films, and PET-MAD relaxed them, and then, with every mass set to 25 u, melted the middle of the stack at 5000 K, held it at 3200 K for 4.5 ps, cooled it to 1400 K in 9 ps and then to 100 K, and relaxed it. r²SCAN in VASP at 420 eV (PAW, Γ point, dipole correction) then relaxed it for up to 12 steps, towards 0.12 eV/Å. Atoms tagged 0 stayed where the potentials put them, and those tagged 2 moved as one body. A threshold shift is the vacuum step of a blank, which is the same stack with a layer of HfO₂, less this stack's. The learned potential is poor for open 4f shells, so it melted Y in place of Eu, and only the DFT relaxation tells the two apart. There Eu is trivalent, with its 4f electrons held in the core, so their levels are left out of the gap. Our DFT code has no PAW file of Eu, Gd or Yb with 4f in the core, so VASP calculated these cells. The undoped ones are our DFT code's.", "check_against_measurements": "This method missed its check: for six elements, differences between mean shifts were 0.32 V off, where 0.25 was allowed and predicting no change gives 0.44. That supports a large change's direction, and not its size. The other quantities are unchecked. No measured shift was compared for Eu. No measured shift was compared for Nb.", "limits": "There is no silicon channel, gate metal or fixed charge, and the layer was put at the interface by hand. The potentials have no explicit long-range electrostatics. PET-MAD's energies favour large dipoles more than r²SCAN's do, so it probably exaggerates differences between layers. The slab's free faces can set its gap. The melt's height is fixed by an assumed volume for each oxide, which the added thickness mostly repeats.", "note": "This is one small glass. Its step scatters from glass to glass by 0.6 to 1.2 V, depending on the layer, so only the mean of many is a prediction. A state's shares are of its weight inside VASP's PAW spheres, and another division would give other shares.", "zero_of_the_shifts": "The blank only adds HfO₂ to HfO₂, which should shift nothing, yet its vacuum step lies 0.26 ± 0.05 V from that of the stack with no layer, for an unknown cause. So the zero of these shifts is unsure by about that much, and those from the blank were mostly more negative than the measured ones. This layer's mean shift is negative from the blank and positive from the stack with no layer, so the calculation doesn't show which way it moves a threshold.", "threshold_shift_of_all_cells_V": {"mean": -0.213, "standard_error": 0.067, "cells": 127, "mean_from_the_stack_with_no_layer": 0.052}, "r2SCAN": {"vacuum_step_hafnia_less_silica_eV": -0.739, "slab_gap_eV": 3.168, "highest_filled_state_shares": {"O": 0.87, "Si": 0.0, "Hf": 0.05, "Nb": 0.01, "Eu": 0.06}, "lowest_empty_state_shares": {"O": 0.14, "Si": 0.0, "Hf": 0.01, "Nb": 0.81, "Eu": 0.02}, "threshold_shift_V": -0.432, "largest_force_left_eV_per_angstrom": 0.075, "dopants": {"Eu": {"effective_coordination_number": 5.1, "oxygen_bond_angstrom": 2.32, "share_of_its_oxygens_on_Si": 0.3, "share_of_its_oxygens_on_Hf": 0.65}, "Nb": {"effective_coordination_number": 5.25, "oxygen_bond_angstrom": 1.973, "share_of_its_oxygens_on_Si": 0.28, "share_of_its_oxygens_on_Hf": 0.56}}, "Si_O_Si_bridges": 41, "oxygens_on_one_Si": 13, "O_O_bonds": 0}, "structure_from_the_learned_potentials": {"cell_angstrom": [10.5, 10.5, 29.0], "elements": "O O O O O Si Si O O O O O O O Si O O Si O O O Si Si Si Si O O Si O O O Si O Si O O O O O O O Si O O O Si O Si O O Si Si O O Si O Si O O Si Si O O O Si O Si O O Si O Si Hf Hf Hf Hf Hf O O O O Hf O O Hf O Hf Hf Hf O O O O Hf O Hf O O O O O O O O O O O O O O O Hf Hf O Hf O Hf O O O Hf O Hf O O O O Hf O Hf O Hf Hf Hf O O O O O O O O O Hf O Nb O O Nb O O O O Eu O Eu Eu Eu Nb O O O O O O Nb O O", "tags": "111011110011111000011110100010110000011011011000010000010010110001100001212121212122212122111222111222212211211212212212111122111111212212212211111111111111111111111111", "positions_angstrom": [[5.355, 0.527, 13.731], [2.535, 8.145, 10.529], [2.104, 4.777, 9.884], [6.349, 4.383, 5.561], [6.893, 8.934, 9.16], [3.608, 8.279, 11.768], [1.502, 3.968, 11.156], [5.02, 8.532, 10.997], [3.03, 7.819, 5.914], [0.044, 4.913, 8.292], [10.398, 3.331, 13.957], [2.61, 4.123, 12.352], [8.7, 5.323, 13.435], [7.804, 4.949, 10.515], [3.765, 0.464, 13.35], [4.617, 9.996, 6.082], [5.6, 1.878, 5.568], [1.66, 4.864, 8.348], [2.139, 3.711, 7.316], [3.582, 7.01, 12.76], [7.32, 7.388, 11.271], [7.89, 3.332, 10.563], [2.506, 9.118, 9.239], [7.954, 4.515, 5.826], [6.624, 6.025, 10.605], [3.749, 8.804, 8.263], [10.024, 2.492, 7.247], [2.183, 3.877, 5.695], [6.524, 2.721, 9.912], [4.959, 3.397, 7.641], [8.95, 9.592, 13.636], [9.487, 4.013, 12.847], [3.728, 3.622, 5.265], [8.817, 10.15, 5.962], [9.662, 0.844, 5.23], [1.021, 2.878, 5.1], [1.15, 9.013, 8.26], [3.567, 8.511, 15.128], [6.29, 6.446, 9.067], [2.187, 6.271, 7.753], [0.048, 4.482, 11.623], [2.888, 1.506, 10.592], [5.723, 0.973, 8.04], [9.713, 9.301, 10.17], [2.51, 0.127, 9.837], [6.803, 7.678, 8.113], [1.872, 5.429, 5.286], [10.202, 9.527, 8.744], [5.679, 7.827, 6.944], [3.495, 1.456, 12.083], [5.149, 3.364, 6.013], [10.038, 2.383, 5.62], [9.385, 9.998, 7.463], [8.171, 4.303, 7.441], [5.798, 0.552, 6.458], [3.992, 2.237, 9.681], [9.48, 3.697, 8.189], [8.848, 3.365, 5.08], [9.226, 7.437, 15.043], [4.233, 8.568, 6.749], [6.597, 8.831, 10.776], [9.107, 2.959, 9.558], [7.244, 10.468, 6.079], [8.555, 5.945, 5.309], [9.135, 7.288, 6.028], [1.528, 2.4, 10.704], [5.348, 2.348, 8.837], [8.223, 7.359, 7.387], [0.26, 7.228, 6.206], [1.817, 6.752, 6.242], [8.934, 8.699, 5.227], [10.357, 1.602, 17.028], [0.963, 1.357, 23.484], [5.056, 4.751, 19.833], [3.558, 3.108, 22.399], [9.629, 8.32, 19.475], [8.806, 6.607, 22.376], [4.262, 6.531, 16.77], [2.441, 4.856, 22.104], [4.018, 4.569, 18.138], [7.686, 4.858, 22.091], [2.344, 6.718, 18.034], [4.928, 3.112, 23.873], [7.37, 10.102, 23.909], [6.222, 1.356, 23.495], [6.366, 0.581, 18.51], [3.558, 6.609, 22.396], [7.598, 3.72, 18.35], [8.804, 10.107, 22.375], [2.115, 3.105, 23.92], [3.908, 6.555, 20.178], [0.838, 7.777, 18.889], [6.888, 7.588, 16.546], [6.223, 4.857, 23.493], [10.173, 3.107, 23.851], [0.967, 4.855, 23.486], [0.536, 0.614, 18.18], [3.463, 1.357, 18.222], [1.6, 5.091, 18.951], [4.968, 1.364, 21.914], [4.968, 8.358, 21.912], [7.372, 6.608, 23.907], [2.113, 6.608, 23.913], [4.024, 10.145, 20.341], [7.687, 8.357, 22.088], [10.215, 1.361, 21.894], [8.887, 3.216, 20.206], [6.148, 2.964, 19.599], [10.216, 8.361, 21.896], [0.878, 2.878, 19.644], [1.11, 8.988, 15.736], [6.224, 8.355, 23.491], [10.266, 4.799, 19.682], [7.371, 3.108, 23.909], [0.967, 8.358, 23.484], [6.71, 5.374, 19.092], [3.556, 10.11, 22.396], [4.927, 10.11, 23.868], [5.216, 9.499, 16.642], [2.112, 10.108, 23.917], [2.476, 3.164, 18.272], [9.159, 6.541, 20.244], [4.839, 1.405, 19.682], [6.494, 8.471, 19.056], [10.174, 6.608, 23.85], [4.927, 6.609, 23.872], [0.836, 7.325, 13.132], [4.665, 8.374, 19.733], [3.283, 9.548, 12.704], [4.692, 4.598, 16.07], [9.205, 4.887, 17.977], [1.966, 7.307, 14.691], [8.804, 3.108, 22.376], [9.975, 1.466, 19.736], [2.44, 1.36, 22.101], [10.215, 4.856, 21.898], [5.411, 5.435, 11.5], [2.442, 8.361, 22.103], [4.966, 4.862, 21.913], [3.664, 3.08, 20.241], [10.171, 10.113, 23.85], [7.686, 1.357, 22.098], [9.152, 10.144, 20.256], [9.631, 9.343, 15.647], [6.648, 4.102, 16.595], [7.036, 10.046, 13.754], [7.092, 10.003, 11.735], [3.324, 8.535, 18.258], [6.891, 9.598, 17.53], [3.074, 5.391, 14.62], [1.448, 6.373, 16.377], [0.934, 2.807, 16.802], [4.866, 3.726, 14.017], [1.899, 3.023, 14.691], [3.322, 3.198, 16.294], [9.32, 7.49, 12.822], [2.891, 10.118, 16.636], [7.996, 5.805, 15.627], [4.183, 5.06, 13.007], [7.562, 10.23, 15.678], [6.29, 8.436, 13.921], [9.01, 2.048, 17.894], [8.888, 9.035, 17.647], [5.778, 5.998, 14.707], [8.381, 3.001, 12.077], [5.251, 7.664, 15.598], [2.854, 0.923, 14.613], [10.114, 0.839, 15.669]]}, "structure_after_r2SCAN": {"cell_angstrom": [10.5, 10.5, 29.0], "elements": "O O O O O Si Si O O O O O O O Si O O Si O O O Si Si Si Si O O Si O O O Si O Si O O O O O O O Si O O O Si O Si O O Si Si O O Si O Si O O Si Si O O O Si O Si O O Si O Si Hf Hf Hf Hf Hf O O O O Hf O O Hf O Hf Hf Hf O O O O Hf O Hf O O O O O O O O O O O O O O O Hf Hf O Hf O Hf O O O Hf O Hf O O O O Hf O Hf O Hf Hf Hf O O O O O O O O O Hf O Nb O O Nb O O O O Eu O Eu Eu Eu Nb O O O O O O Nb O O", "tags": "111011110011111000011110100010110000011011011000010000010010110001100001212121212122212122111222111222212211211212212212111122111111212212212211111111111111111111111111", "positions_angstrom": [[5.36, 0.392, 13.634], [2.534, 8.065, 10.474], [2.111, 4.766, 9.873], [6.349, 4.383, 5.561], [6.894, 8.942, 9.123], [3.622, 8.19, 11.698], [1.512, 3.94, 11.132], [5.024, 8.518, 10.939], [3.03, 7.819, 5.914], [0.044, 4.913, 8.292], [10.316, 3.293, 13.951], [2.612, 4.066, 12.312], [8.677, 5.277, 13.31], [7.872, 4.931, 10.436], [3.775, 0.346, 13.278], [4.617, 9.996, 6.082], [5.6, 1.878, 5.568], [1.66, 4.864, 8.348], [2.139, 3.711, 7.316], [3.645, 6.912, 12.666], [7.314, 7.357, 11.183], [7.896, 3.306, 10.522], [2.502, 9.089, 9.231], [7.954, 4.515, 5.826], [6.661, 5.979, 10.528], [3.749, 8.804, 8.263], [10.024, 2.492, 7.247], [2.183, 3.877, 5.695], [6.516, 2.73, 9.884], [4.959, 3.397, 7.641], [9.033, 9.508, 13.511], [9.467, 3.955, 12.788], [3.728, 3.622, 5.265], [8.817, 10.15, 5.962], [9.662, 0.844, 5.23], [1.021, 2.878, 5.1], [1.15, 9.013, 8.26], [3.61, 8.358, 14.99], [6.289, 6.413, 9.01], [2.187, 6.271, 7.753], [0.036, 4.408, 11.576], [2.868, 1.475, 10.569], [5.723, 0.973, 8.04], [9.713, 9.229, 10.161], [2.501, 0.09, 9.834], [6.803, 7.678, 8.113], [1.872, 5.429, 5.286], [10.202, 9.527, 8.744], [5.679, 7.827, 6.944], [3.444, 1.396, 12.07], [5.149, 3.364, 6.013], [10.038, 2.383, 5.62], [9.385, 9.998, 7.463], [8.171, 4.303, 7.441], [5.798, 0.552, 6.458], [3.986, 2.208, 9.68], [9.48, 3.697, 8.189], [8.848, 3.365, 5.08], [9.342, 7.341, 14.895], [4.233, 8.568, 6.749], [6.602, 8.813, 10.732], [9.113, 2.911, 9.531], [7.244, 10.468, 6.079], [8.555, 5.945, 5.309], [9.135, 7.288, 6.028], [1.514, 2.374, 10.653], [5.335, 2.343, 8.834], [8.223, 7.359, 7.387], [0.26, 7.228, 6.206], [1.817, 6.752, 6.242], [8.934, 8.699, 5.227], [10.36, 1.476, 16.81], [0.929, 1.185, 23.237], [5.019, 4.578, 19.613], [3.523, 2.935, 22.152], [9.731, 8.141, 19.339], [8.772, 6.435, 22.129], [4.394, 6.385, 16.647], [2.407, 4.684, 21.857], [3.873, 4.532, 17.98], [7.652, 4.686, 21.844], [2.454, 6.486, 17.925], [4.894, 2.939, 23.626], [7.336, 9.929, 23.662], [6.188, 1.183, 23.248], [6.351, 0.363, 18.437], [3.524, 6.437, 22.15], [7.544, 3.52, 18.141], [8.77, 9.935, 22.128], [2.081, 2.932, 23.673], [3.881, 6.395, 19.958], [0.935, 7.585, 18.788], [6.982, 7.432, 16.363], [6.189, 4.685, 23.246], [10.138, 2.934, 23.604], [0.933, 4.682, 23.239], [0.518, 0.467, 17.966], [3.417, 1.223, 18.06], [1.513, 4.912, 18.772], [4.934, 1.191, 21.667], [4.934, 8.185, 21.665], [7.337, 6.435, 23.66], [2.079, 6.435, 23.666], [3.967, 9.966, 20.113], [7.653, 8.184, 21.841], [10.181, 1.188, 21.647], [8.819, 3.032, 19.962], [6.061, 2.793, 19.321], [10.181, 8.189, 21.649], [0.811, 2.708, 19.456], [1.139, 8.827, 15.536], [6.19, 8.182, 23.244], [10.199, 4.619, 19.458], [7.337, 2.936, 23.662], [0.933, 8.186, 23.237], [6.678, 5.179, 18.883], [3.522, 9.938, 22.149], [4.893, 9.938, 23.621], [5.29, 9.343, 16.466], [2.078, 9.936, 23.67], [2.417, 3.03, 18.118], [9.151, 6.366, 20.002], [4.789, 1.222, 19.484], [6.506, 8.23, 18.903], [10.14, 6.436, 23.603], [4.893, 6.436, 23.625], [0.929, 7.081, 12.981], [4.671, 8.209, 19.543], [3.255, 9.456, 12.619], [4.686, 4.446, 15.935], [9.151, 4.695, 17.723], [2.001, 7.163, 14.571], [8.77, 2.936, 22.129], [9.926, 1.293, 19.503], [2.405, 1.187, 21.854], [10.181, 4.683, 21.651], [5.467, 5.324, 11.389], [2.408, 8.189, 21.856], [4.931, 4.69, 21.666], [3.629, 2.931, 20.028], [10.137, 9.941, 23.603], [7.652, 1.184, 21.851], [9.13, 9.978, 20.032], [9.684, 9.215, 15.502], [6.606, 3.913, 16.416], [7.11, 9.995, 13.661], [7.137, 10.007, 11.63], [3.367, 8.329, 18.065], [6.964, 9.396, 17.414], [3.126, 5.281, 14.55], [1.532, 6.24, 16.272], [0.908, 2.709, 16.656], [4.827, 3.498, 13.937], [1.934, 2.88, 14.508], [3.32, 3.057, 16.188], [9.396, 7.421, 12.62], [2.856, 9.98, 16.536], [8.2, 5.634, 15.576], [4.301, 4.96, 12.954], [7.662, 10.133, 15.586], [6.42, 8.325, 13.767], [8.976, 1.868, 17.646], [8.98, 8.836, 17.501], [5.739, 5.815, 14.461], [8.35, 2.95, 12.035], [5.31, 7.522, 15.403], [2.877, 0.768, 14.548], [10.234, 0.706, 15.438]]}, "run_times": ["melt and quench of 2 cells with the learned potential PET-MAD, 64 runs (168 atoms): 2,501 to 6,194 s each on 4 vCPUs (AMD EPYC, Intel Xeon).", "r²SCAN relaxation in VASP, 128 runs (168 atoms): 1,434 to 18,487 s each on 16 vCPUs (AMD EPYC, Intel Xeon).", "HSE06 single point in VASP, 4 runs (168 atoms): 1,682 to 2,807 s each on 16 vCPUs (AMD EPYC, Intel Xeon)."]}